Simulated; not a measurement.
{"formula": "Ba3Nb5O15", "space_group": "P4/mbm", "property": "lattice thermal conductivity", "of": {"temperature_K": 300}, "method": {"name": "harmonic phonons by finite displacements in r²SCAN", "program": "Our DFT code for the forces and phonopy 4.13 for the interpolation, with our own scripts for the force constants and sums", "known_error": "In our tests of r²SCAN, 11 of 136 crystals with a measured structure had an imaginary mode, and in 7 crystals whose lowest mode was at 20i to 73i cm⁻¹, VASP's lay within 9 cm⁻¹ of it."}, "notes": ["The electrons are smeared by 0.15 eV, which weakens any anomaly that comes from the Fermi surface.", "In a metal an imaginary mode can depend on the functional: in our test on a compound without moments, one of about 70i cm⁻¹ in r²SCAN was a real 75 in PBEsol.", "The k-points can move a metal's low modes far: in our tests a denser mesh raised one by half in one metal, and made a large imaginary one real in another."], "caution": "Some of these results are doubtful; see the notes after them.", "values": {"conductivity_W_per_m_K": null}, "structure": {"cell": {"a": 12.642, "c": 3.987}, "sites": [["Ba", "2a", 0, 0, 0], ["Ba", "4g", 0.1688, 0.6688, 0], ["Nb", "2c", 0, 0.5, 0.5], ["Nb", "8j", 0.0772, 0.2132, 0.5], ["O", "2d", 0, 0.5, 0], ["O", "4h", 0.2804, 0.7804, 0.5], ["O", "8i", 0.0779, 0.2087, 0], ["O", "8j", 0.0071, 0.6565, 0.5], ["O", "8j", 0.0686, 0.86, 0.5]], "relaxed_in": "r²SCAN", "starting_structure": "a calculated one from the Materials Project"}, "ground_state": {"method": "r²SCAN", "program": "our DFT code", "energy_above_hull_meV_per_atom": 1, "magnetic_order": "none"}, "notes_on_the_results": {"notes": ["No conductivity was calculated, since the Boltzmann equation needs every phonon to be real.", "The imaginary modes weren't calculated again with more k-points, although too few can make one where the bands are steep.", "There are imaginary modes at 6 of the 6 wavevectors that were calculated. The lowest calculated mode is 62i cm⁻¹ at Γ. It has 90% of its kinetic energy on Nb, and moves the atoms mostly along c. Nb moves furthest. So the crystal, as calculated, would distort at 0 K, unless zero-point motion prevents it. Heat can make such a structure stable, which harmonic phonons can't show.", "The remaining notes are on the crystal's structure and ground state.", "The ground state's Fermi level lies about 0.5 eV above a gap of about 2.3 eV, with 2 electrons between them for every 46 atoms. A functional without exact exchange, or a high symmetry, can spread out a carrier that the real crystal traps."]}, "run_times": {"this_property": ["Our DFT code, r²SCAN single point, 103 runs: from 26 s (46 atoms, 96 k-points) to 4.5 min (92 atoms, 48 k-points) on 16 vCPUs, summing to 4.0 h.", "phonopy, phonon spectrum and thermal properties from given force constants (46 atoms): 3 s on 4 vCPUs (AMD EPYC).", "phonopy, phonon density of states from given force constants (46 atoms): 2 s on 4 vCPUs (AMD EPYC).", "Together these used 65 vCPU-hours."]}}